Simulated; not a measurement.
{"formula": "La2O2(CN2)", "space_group": "P-3m1", "property": "quasiparticle band gap", "method": {"name": "G₀W₀ from r²SCAN, without phonons or spin–orbit coupling, but for the values that name the coupling", "program": "dft", "known_error": "In our tests on 25 oxides such as SnO₂, CaO and LaAlO₃, G₀W₀ from r²SCAN missed 12 measured band gaps by 0.4 eV on average, either way, and lay 0.3 above 13 edges of absorption."}, "notes": ["r²SCAN puts the empty f levels of La among the d levels and mixes the two, which GW on fixed orbitals can't undo. Where those states form the conduction bottom, the gap can come out too wide. In our tests on eleven such crystals, a start from HSE06 gave from 0.7 eV less to 0.5 more than one from r²SCAN, and 0.2 less in the median, where in other wide gaps it gives 0.2 to 0.5 more.", "The quasiparticles' weights and the gaps between the same states are interpolated between the mesh's points, where other states can leak into them, and so are only rough.", "For the gap with spin–orbit coupling, each band edge is moved as the coupling moves it in r²SCAN.", "Excitons absorb light below this gap: by some tens of meV in a covalent semiconductor, by up to several tenths of an eV in an oxide, and by 1 to 4 eV where molecular ions or separate groups, such as NO₂⁻ or VO₄³⁻, hold them.", "The DFT code gives the quasiparticle levels, and our own scripts extrapolate them in plane waves and k-points and interpolate them onto a denser mesh of k-points.", "Coordinates of k are in the reciprocal axes of the conventional cell."], "caution": "Some of these results are doubtful; see the notes after them.", "values": {"band_gap_eV": 5.7, "gap_type": "indirect, but nearly direct", "valence_top_at": "near k = (0.11, 0.11, 0)", "conduction_bottom_at": "Γ", "least_direct_gap_eV": 5.73, "least_direct_gap_at": "Γ", "numerical_error_eV": 0.09, "quasiparticle_weight_at_valence_top": 0.78, "quasiparticle_weight_at_conduction_bottom": 0.85, "gap_between_the_same_states_in_r²SCAN_eV": 4.2, "gap_between_the_same_states_with_bare_exchange_eV": 11.9, "band_gap_with_spin_orbit_eV": 5.7, "gap_type_with_spin_orbit": "direct, or nearly so", "valence_top_with_spin_orbit_at": "Γ", "least_direct_gap_with_spin_orbit_eV": 5.7}, "structure": {"cell": {"a": 3.999, "c": 8.404}, "sites": [["La", "2d", "1/3", "2/3", 0.3173], ["C", "1a", 0, 0, 0], ["O", "2d", "1/3", "2/3", 0.6034], ["N", "2c", 0, 0, 0.1462]], "relaxed_in": "r²SCAN", "starting_structure": "a calculated one, made by putting other elements into a structure from the Materials Project or the Crystallography Open Database and relaxing it with the learned potential PET-OMat"}, "ground_state": {"method": "r²SCAN", "program": "dft", "energy_above_hull_meV_per_atom": 0, "band_gap_eV": 4.07, "magnetic_order": "none"}, "notes_on_the_results": {"notes": ["Other k-points, in another valley or along a flat band, lie so near an edge in energy that whether the gap is direct is too close to tell. Taken at face value, the valence band is 0.03 eV lower at Γ than at a point near k = (0.11, 0.11, 0).", "In r²SCAN the conduction-band bottom lies elsewhere, at K. G₀W₀ puts the band there 0.48 eV above its own bottom.", "On 72 k-points, with the screening and the empty bands cut off at 100 eV, G₀W₀'s gap is an unconverged 5.18 eV. Extrapolating the mesh, from 24 and 72 points, changes that by +0.01 eV. Extrapolating the basis, by runs with harder PAW files and cutoffs of up to 400 eV on a coarser mesh, and by a remainder that is fitted to higher cutoffs in small cells, changes it by +0.51 eV. An edge lies between the mesh's points, where the correction is interpolated. The numerical error is about ±0.09 eV, mostly from the basis.", "Spin–orbit coupling changes r²SCAN's gap by under 0.02 eV."]}, "run_times": {"this_property": ["G₀W₀@r²SCAN quasiparticle energies with their ground state, 5 runs (7 atoms): from 7 s (4 k-points, 288 bands, 100 eV screening cutoff) to 35 s (72 k-points, 288 bands, 100 eV screening cutoff) on 4 vCPUs (AMD EPYC), summing to 1.8 min.", "G₀W₀@r²SCAN quasiparticle energies with their ground state (7 atoms, 4 k-points, 2,138 bands, 400 eV screening cutoff): 28 s on 16 vCPUs (AMD EPYC).", "r²SCAN single point with band energies, 2 runs (7 atoms, 108 k-points): 4 s (bands at 9 k-points) and 6 s (bands at 3 k-points) on 4 vCPUs (AMD EPYC).", "r²SCAN+SOC single point with band energies (7 atoms, 108 k-points, with a search for the band edges over many further k-points): 7 s on 16 vCPUs (AMD EPYC).", "Together these used 17 vCPU-minutes."]}}